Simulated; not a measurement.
{"formula": "CaAl2", "space_group": "Fd-3m", "property": "relaxed structure and ground state", "method": {"name": "PBEsol", "program": "dft", "in_general": "The crystal is relaxed with density functional theory in a plane-wave PAW code, using PBEsol, a GGA functional, with spin. DFT starts from a learned potential's guess (PET-MAD or PET-OMat) where that lies near the starting structure, and from the starting structure too where the guess goes far. A few collinear magnetic orders are tried wherever a moment survives, and the relaxation keeps the starting symmetry unless such an order lowers it. All this is at 0 K, for perfectly ordered crystals, without zero-point energy, spin–orbit coupling, a Hubbard U or long-range dispersion forces."}, "structure": {"origin_choice": 2, "cell": {"a": 7.942}, "sites": [["Ca", "8a", 0.125, 0.125, 0.125], ["Al", "16d", 0.5, 0.5, 0.5]], "relaxed_in": "PBEsol", "starting_structure": "a measured one from the Crystallography Open Database", "before_relaxation": {"space_group": "Fd-3m", "origin_choice": 2, "cell": {"a": 8.02}, "sites": [["Ca", "8a", 0.125, 0.125, 0.125], ["Al", "16d", 0.5, 0.5, 0.5]]}}, "values": {"volume_Å3_per_atom": 20.87, "density_g_per_cm3": 2.49, "formation_energy_eV_per_atom": -0.34, "band_gap_eV": 0.0, "magnetic_order": "none"}, "measured": ["Measured at an unlisted temperature: a = 8.020 Å (Zeitschrift für Kristallographie 100, 540, 1939; COD 1010450). Cells that old were often given in kX units, and so may be 0.2% too short. The relaxed volume is 2.9% smaller."], "notes_on_the_results": {"notes": ["Relaxed CaAl₂: space group Fd-3m, 6 atoms in the primitive cell, 20.87 Å³ per atom, 2.49 g/cm³", "Neighbours: Ca has 12 Al at 3.29 Å and 4 Ca at 3.44 Å. Al has 6 Al at 2.81 Å and 6 Ca at 3.29 Å [icosahedron].", "Formation energy: −0.340 eV per atom, from fcc Ca (space group Fm-3m) and fcc Al (space group Fm-3m).", "Magnetism: no moments. No lower state came from starting with parallel or opposed spins.", "Band gap (PBEsol): none, so it is a metal. The density of states at the Fermi level, averaged over about 0.1 eV, is 0.45 per eV per atom."]}, "run_times": {"this_calculation": ["PBEsol single point, 11 runs: from 1 s (6 atoms, 4×4×4 k-mesh, spin-polarised) to 9 s (12 atoms, 216 k-points, spin-polarised, light settings) on 4 vCPUs (AMD EPYC), summing to 41 s.", "PBEsol relaxation (6 atoms, 7×7×7 k-mesh, 4 steps): 8 s on 4 vCPUs (AMD EPYC).", "PBEsol single point with band energies (6 atoms, 7×7×7 k-mesh, bands at 72 k-points): 2 s on 4 vCPUs (AMD EPYC).", "Together these used 3.4 vCPU-minutes."]}}